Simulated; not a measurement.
{"formula": "Na2SnO3", "space_group": "C2/c", "property": "Seebeck coefficient against doping and temperature", "of": {"carriers": "holes"}, "method": {"name": "Boltzmann equation at a constant relaxation time, on r²SCAN's bands with spin–orbit coupling", "program": "The DFT code and BoltzTraP2 26.3.1", "known_error": "In our only tests with gaps over 1 eV in r²SCAN, on three oxides and TiCoSb, whose gaps reach 2.2 eV, it fell short of all 14 measured coefficients, typically by a third. Our checks add no k-points between the lines that a note describes, so a value can occasionally be off by several times what they show, above all where many bands cross near an edge, as in a supercell."}, "notes": ["Each mass is that of one parabolic band with as many holes and the same conductivity or Seebeck coefficient.", "The values without an axis are for grains of all orientations side by side. In so low a symmetry the axes are the conductivity's principal ones, which are found anew at each doping and temperature.", "While one sign of carrier conducts, the coefficient depends on how the relaxation time changes with energy, and not on its length. The second set of values has scattering in proportion to the density of states, which in doped crystals missed measurements by more, nearly always falling short, and sometimes had the wrong sign.", "Doping only moves the Fermi level in the static crystal's bands, which is crude at 10²¹ per cm³. Phonon drag and polarons are left out, and whether the crystal can be so doped or so heated isn't calculated.", "The remaining notes are on the crystal's structure and ground state.", "The gap in r²SCAN is typically 20 to 30% too narrow, by our tests."], "caution": "Some of these results are doubtful; see the notes after them.", "values": {"net_doping_per_cm3": [1e+18, 1e+19, 1e+20, 1e+21], "seebeck_coefficient_microvolt_per_K": {"300 K": [875, 676, 478, 282], "600 K": [946, 747, 549, 351], "900 K": [974, 776, 578, 379]}, "seebeck_coefficient_with_scattering_by_density_of_states_microvolt_per_K": {"300 K": [835, 637, 439, 248], "600 K": [952, 754, 555, 359], "900 K": [993, 795, 596, 398]}, "seebeck_coefficient_by_axis_microvolt_per_K": {"best conducting": {"300 K": [871, 673, 475, 281], "600 K": [954, 756, 558, 359], "900 K": [978, 779, 581, 382]}, "second": {"300 K": [891, 693, 494, 298], "600 K": [951, 753, 555, 357], "900 K": [981, 783, 584, 386]}, "third": {"300 K": [860, 662, 463, 263], "600 K": [null, null, null, null], "900 K": [null, null, null, null]}}, "conductivity_over_relaxation_time_1e18_per_ohm_m_s": {"300 K": [0.0017, 0.017, 0.17, 1.6], "600 K": [0.0012, 0.012, 0.12, 1.2], "900 K": [0.001, 0.01, 0.1, 1.0]}, "conductivity_over_relaxation_time_by_axis_1e18_per_ohm_m_s": {"best conducting": {"300 K": [0.0018, 0.018, 0.18, 1.7], "600 K": [0.0014, 0.014, 0.13, 1.3], "900 K": [0.0012, 0.012, 0.12, 1.2]}, "second": {"300 K": [0.0017, 0.017, 0.17, 1.7], "600 K": [0.0013, 0.013, 0.13, 1.3], "900 K": [0.0012, 0.012, 0.12, 1.2]}, "third": {"300 K": [0.0014, 0.014, 0.14, 1.4], "600 K": [null, null, null, null], "900 K": [null, null, null, null]}}, "fermi_level_below_the_valence_band_top_eV": {"300 K": [-0.21, -0.15, -0.09, -0.03], "600 K": [-0.47, -0.35, -0.23, -0.11], "900 K": [-0.74, -0.56, -0.39, -0.2]}, "conductivity_mass_in_electron_masses": {"300 K": [17, 17, 17, 18], "600 K": [24, 24, 24, 24], "900 K": [28, 28, 28, 28]}, "seebeck_mass_in_electron_masses": {"300 K": [19, 19, 19, 19], "600 K": [17, 17, 17, 16], "900 K": [14, 14, 14, 14]}, "highest_power_factor_over_relaxation_time_1e10_W_per_m_K2_s": {"300 K": 13, "600 K": 14, "900 K": 15}, "doping_at_that_power_factor_per_cm3": {"300 K": 1e+21, "600 K": 1e+21, "900 K": 1e+21}, "seebeck_coefficient_at_that_power_factor_microvolt_per_K": {"300 K": 282, "600 K": 351, "900 K": 379}, "gap_of_these_bands_eV": 3.43}, "structure": {"cell": {"a": 5.53, "b": 9.587, "c": 11.031, "beta": 99.8}, "sites": [["Na", "4c", 0.25, 0.25, 0], ["Na", "4e", 0, 0.5853, 0.25], ["Na", "8f", 0.2369, 0.4212, 0.4998], ["Sn", "4e", 0, 0.2511, 0.25], ["Sn", "4e", 0, 0.9184, 0.25], ["O", "8f", 0.0954, 0.0847, 0.1438], ["O", "8f", 0.1472, 0.4009, 0.1431], ["O", "8f", 0.1488, 0.2304, 0.6444]], "relaxed_in": "r²SCAN", "starting_structure": "a calculated one from the Materials Cloud three-dimensional crystals database, as copied in the data set Massive Atomic Diversity"}, "ground_state": {"method": "r²SCAN", "program": "dft", "energy_above_hull_meV_per_atom": 0, "magnetic_order": "none"}, "notes_on_the_results": {"notes": ["The holes are so heavy that they may hop rather than move in bands, which the calculation assumes.", "The bands have a gap of 3.43 eV, against a gap of 3.42 eV without spin–orbit coupling.", "Within 0.3 eV of their top, the valence bands have maxima at the zone-boundary point k = (0, 1, 0) (one valley), at a point near k = (0.12, 0.43, −0.44) (4 valleys, 0.01 eV lower), at a point near k = (0.14, 1, 0.08) (2 valleys, 0.01 eV lower), at a point near k = (0.57, 0.17, −0.47) (2 valleys, 0.04 eV lower) and further off at other points. Here k is in the reciprocal axes of the conventional cell. Valleys with a barrier of under 15 meV between them count as one. Where two bands cross, the interpolation can make the crossing look like a valley.", "The sums count the calculated bands' states within 1.2 eV of the band edges, with BoltzTraP2's limit on the Fermi function's argument (fd._FD_XMAX) set to 60. For the second set, our script finds the mean squared velocity at each energy in bins of 0.005 meV, on up to eight randomly shifted k-meshes.", "BoltzTraP2 interpolated the bands from 502 k-points that symmetry leaves distinct, and misses further points near the edges by about 2 meV. The crystal's lattice planes lie up to 10.9 Å apart, so each k-point near a band edge was put on a line of 12 across the zone, at right angles to those planes. As a check, the sums were repeated with lines of half as many, and with a Fourier series that is smoother from one line to the next, each time with other random shifts. That changes the given tables of Seebeck coefficients and conductivities by 4% or less, with a coefficient's size taken as at least 86 μV/K and at most 500. Any that it changes by over 5%, or doesn't give, is null, as is an axis's coefficient wherever its conductivity is. So is any mass or power factor that rests on one, or itself changes by over 10%, or whose best doping isn't settled.", "The highest power factor is sought among the dopings of 10¹⁷ to 10²¹ per cm³ that give the coefficient the carriers' own sign, and leave the Fermi level within 0.5 eV of the gap. At 300, 600 and 900 K it is still rising at one of those limits."]}, "run_times": {"this_property": ["r²SCAN+SOC single point with band energies, 3 runs (24 atoms, 32 k-points): from 23 s (bands at 44 k-points) to 91 s (bands at 134 k-points) on 16 vCPUs, summing to 2.6 min.", "r²SCAN+SOC single point with band energies, 2 runs (24 atoms, 32 k-points, bands at 164 k-points): 3.3 to 3.4 min each on 16 vCPUs (Intel Xeon).", "BoltzTraP2, band interpolation and Boltzmann transport, 3 runs (24 atoms, 22 bands): from 25 s (316 irreducible k-points) to 38 s (502 irreducible k-points) on 4 vCPUs (AMD EPYC), summing to 89 s.", "BoltzTraP2, band interpolation and search for valleys (24 atoms, 22 bands, 180 irreducible k-points): 5 s on 4 vCPUs (AMD EPYC).", "Together these used 2.6 vCPU-hours."]}}